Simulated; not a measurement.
{"material": "amorphous Al₆₀Si₂₆Hf₁₄ oxide", "family": "amorphous high-κ oxides", "design": {"base": "Al", "second": "Si", "second_percent": 26, "third": "Hf", "third_percent": 14, "fourth": null, "fourth_percent": 0, "nitrogen": 0}, "nominal_atomic_percent": {"Al": 22.22, "Hf": 5.19, "O": 62.96, "Si": 9.63}, "method": "One cell of this glass, which learned potentials quenched from the melt and DFT then relaxed. One cell's values scatter about the glass's. Springs kept the hot anions from pairing. So fast a quench leaves more disorder than a real glass has, and the composition may really crystallise or unmix. VASP then calculated the cells in r²SCAN+rVV10 at one k-point, without spin. A cell counts as relaxed if no force is over 0.15 eV/Å. A learned potential proposes how the ions follow a strain or a field, and directions in which it slides are pinned. That can leave one cell's modulus a fifth too high. The moduli are Voigt's averages, an upper bound. Neighbours are counted within 1.32 times the cation's usual distance to its three nearest anions, and their means are over the cations. The mean bond length averages each kind of bond's median. The formation energy is from the elements' crystals and molecules, whose runs had their own cutoff and k-meshes, with no correction. The electrons' responses are plain r²SCAN's. The spectrum is of independent electrons on a finer mesh, with the empty bands raised by HSE06's shift. Tauc's line is fitted where α is 30,000 to 200,000 per cm, and no gap is given where it ends well below the cells' lowest transitions. The index is at 633 nm, from ε∞ in a finite field, with that spectrum's dispersion.", "check_against_measurements": {"summary": "Against measurements on dense films and bulk glasses of oxides and oxynitrides, this method's mean error, and its root-mean-square error in a change, were: density 1% low and 5% (45 cases); Young's modulus 18% low and 21% (29 cases); index 1% high and 3% (34 cases); dielectric constant κ 3% low and 37% (76 cases); Tauc gap 13% low and 23% (31 cases, and 1 with no value). Over amorphous materials of all sorts, they were 1% high and 2% for 50 bond lengths, and 1% high and 13% for 53 coordination numbers. No formation energy or thermal conductivity was compared.", "properties": {"density": {"bar": "met", "least_change_taken_as_resolved": "12%"}, "Young's modulus": {"bar": "missed, with an error in a change of 21% (23% among films), against a bar of 11% and 64% for predicting no change", "least_change_taken_as_resolved": "26%"}, "refractive index": {"bar": "missed, with an error in a change of 4.1% among films, against a bar of 3.5% and 19% for predicting no change", "least_change_taken_as_resolved": "7%"}, "dielectric constant κ": {"bar": "missed, with an error in a change of 37% (45% among films), against a bar of 15% and 90% for predicting no change", "least_change_taken_as_resolved": "57%"}, "Tauc gap": {"bar": "missed, with an error in a change of 23%, against a bar of 9% and 39% for predicting no change", "least_change_taken_as_resolved": "26%"}, "mean bond length": {"bar": "missed, with an error in a change of 2.7% among films, against a bar of 2% and 22% for predicting no change", "least_change_taken_as_resolved": "4%"}, "mean coordination number": {"bar": "missed, with an error in a change of 13% (15% among films), against a bar of 10% and 69% for predicting no change", "least_change_taken_as_resolved": "17%"}}}, "atoms_in_the_cell": {"Al": 22, "Hf": 5, "O": 63, "Si": 10}, "density_g_per_cm3": 3.868, "youngs_modulus_gpa": 111.369, "mean_coordination": 4.649, "mean_bond_length_angstrom": 1.82, "formation_energy_ev_per_atom": -3.182, "bulk_modulus_gpa": 90.605, "shear_modulus_gpa": 42.995, "failures": [], "structure_from_the_learned_potential": {"cubic_cell_side_angstrom": 10.611, "positions_angstrom": {"Al": [[3.016, 2.918, 3.96], [5.647, 4.505, 4.575], [0.653, 2.295, 9.534], [9.31, 6.868, 7.847], [0.728, 4.342, 7.274], [7.771, 8.542, 5.18], [8.305, 0.894, 4.404], [8.135, 2.249, 9.305], [9.2, 4.582, 2.373], [1.457, 7.05, 6.448], [10.454, 6.495, 0.219], [5.074, 7.187, 4.538], [3.775, 5.7, 6.857], [0.318, 7.689, 3.232], [3.792, 9.251, 6.668], [7.075, 0.89, 6.715], [3.079, 9.371, 3.7], [9.265, 1.737, 1.327], [1.222, 1.442, 6.521], [0.412, 3.181, 4.127], [4.522, 9.623, 9.2], [2.506, 6.101, 3.983]], "Hf": [[1.531, 0.963, 2.28], [6.284, 4.653, 8.4], [8.578, 3.99, 6.074], [6.495, 7.799, 7.805], [0.966, 9.607, 8.464]], "O": [[4.43, 3.992, 7.396], [6.445, 3.421, 3.502], [1.077, 6.897, 4.742], [9.496, 4.116, 4.148], [4.138, 5.63, 5.043], [6.425, 2.74, 9.56], [8.161, 3.475, 8.005], [0.388, 7.902, 7.504], [9.665, 8.565, 4.519], [7.619, 6.104, 8.182], [5.15, 6.283, 7.716], [5.749, 2.018, 1.394], [4.95, 0.444, 10.019], [0.793, 10.266, 6.204], [7.906, 0.779, 0.107], [1.946, 4.325, 4.015], [3.616, 7.692, 3.736], [3.628, 10.04, 5.172], [3.943, 6.648, 1.129], [5.697, 5.422, 10.137], [9.662, 9.73, 9.769], [2.46, 4.577, 0.979], [2.931, 9.68, 8.247], [4.921, 8.001, 9.766], [1.699, 1.759, 4.259], [10.341, 0.172, 1.469], [8.157, 3.329, 1.529], [5.984, 6.028, 3.527], [1.544, 6.736, 10.409], [1.36, 9.521, 10.437], [7.211, 8.997, 9.328], [3.152, 7.579, 6.558], [3.044, 10.381, 2.303], [7.476, 10.307, 5.42], [8.016, 0.691, 8.246], [3.138, 2.476, 2.267], [6.744, 4.65, 5.95], [4.021, 2.891, 10.309], [8.498, 6.156, 2.754], [1.082, 3.737, 8.795], [9.938, 5.399, 6.908], [1.697, 6.634, 2.432], [9.986, 0.562, 4.311], [10.307, 8.106, 1.474], [8.054, 2.056, 5.699], [1.195, 9.347, 3.669], [5.291, 9.509, 7.582], [5.551, 1.644, 6.935], [2.865, 1.912, 6.759], [1.689, 1.978, 0.364], [4.409, 3.065, 4.982], [0.31, 2.985, 6.084], [0.71, 1.032, 8.259], [2.03, 5.415, 6.851], [10.308, 5.12, 1.2], [10.564, 2.507, 2.463], [8.349, 8.072, 6.836], [6.093, 7.871, 5.749], [9.569, 7.034, 9.528], [7.891, 1.275, 2.766], [9.672, 2.324, 10.224], [7.172, 8.292, 3.517], [6.494, 7.229, 1.215]], "Si": [[0.071, 9.828, 4.803], [7.114, 6.929, 2.673], [2.408, 6.188, 0.992], [8.094, 10.256, 9.57], [10.542, 9.444, 0.556], [5.277, 6.818, 0.219], [5.32, 1.924, 10.451], [6.936, 2.55, 2.306], [2.86, 3.079, 0.766], [4.3, 2.565, 6.597]]}}, "structure_relaxed_by_dft": {"cubic_cell_side_angstrom": 10.6, "positions_angstrom": {"Al": [[3.013, 2.908, 3.964], [5.641, 4.504, 4.577], [0.653, 2.29, 9.524], [9.302, 6.866, 7.844], [0.728, 4.34, 7.274], [7.766, 8.532, 5.169], [8.302, 0.893, 4.396], [8.134, 2.248, 9.298], [9.201, 4.568, 2.362], [1.451, 7.043, 6.444], [10.445, 6.489, 0.216], [5.073, 7.181, 4.524], [3.771, 5.703, 6.859], [0.315, 7.674, 3.229], [3.778, 9.243, 6.664], [7.077, 0.887, 6.705], [3.082, 9.37, 3.69], [9.245, 1.724, 1.324], [1.228, 1.437, 6.495], [0.413, 3.191, 4.13], [4.513, 9.608, 9.19], [2.502, 6.093, 3.979]], "Hf": [[1.506, 0.966, 2.287], [6.284, 4.643, 8.39], [8.574, 3.992, 6.067], [6.491, 7.785, 7.793], [0.951, 9.607, 8.458]], "O": [[4.423, 3.991, 7.395], [6.436, 3.416, 3.509], [1.075, 6.887, 4.739], [9.486, 4.123, 4.143], [4.138, 5.628, 5.04], [6.426, 2.742, 9.553], [8.166, 3.466, 7.994], [0.384, 7.904, 7.487], [9.649, 8.55, 4.508], [7.623, 6.095, 8.189], [5.149, 6.275, 7.714], [5.738, 2.017, 1.395], [4.97, 0.44, 9.99], [0.79, 10.254, 6.2], [7.891, 0.782, 0.11], [1.948, 4.322, 4.011], [3.614, 7.691, 3.729], [3.611, 10.041, 5.171], [3.944, 6.644, 1.136], [5.686, 5.405, 10.13], [9.653, 9.738, 9.757], [2.466, 4.574, 0.976], [2.922, 9.662, 8.246], [4.919, 7.991, 9.754], [1.692, 1.759, 4.279], [10.317, 0.166, 1.473], [8.143, 3.328, 1.52], [5.978, 6.018, 3.516], [1.546, 6.73, 10.39], [1.361, 9.515, 10.434], [7.205, 8.984, 9.312], [3.149, 7.572, 6.547], [3.027, 10.376, 2.291], [7.476, 10.296, 5.414], [8.01, 0.693, 8.235], [3.126, 2.479, 2.273], [6.737, 4.657, 5.955], [4.008, 2.874, 10.294], [8.494, 6.139, 2.746], [1.072, 3.746, 8.801], [9.931, 5.399, 6.908], [1.693, 6.629, 2.429], [9.982, 0.558, 4.3], [10.299, 8.09, 1.477], [8.048, 2.057, 5.687], [1.197, 9.328, 3.667], [5.282, 9.493, 7.569], [5.562, 1.654, 6.937], [2.866, 1.907, 6.77], [1.678, 1.972, 0.368], [4.408, 3.061, 4.986], [0.304, 2.987, 6.083], [0.716, 1.039, 8.243], [2.028, 5.407, 6.844], [10.299, 5.104, 1.181], [10.545, 2.503, 2.472], [8.346, 8.049, 6.816], [6.088, 7.86, 5.736], [9.571, 7.068, 9.524], [7.889, 1.276, 2.758], [9.665, 2.309, 10.216], [7.165, 8.282, 3.508], [6.5, 7.222, 1.204]], "Si": [[0.07, 9.807, 4.798], [7.113, 6.92, 2.661], [2.409, 6.184, 0.99], [8.079, 10.248, 9.562], [10.528, 9.429, 0.554], [5.275, 6.809, 0.218], [5.317, 1.921, 10.436], [6.925, 2.55, 2.307], [2.85, 3.07, 0.767], [4.3, 2.563, 6.599]]}}, "run_times": ["melt and quench on the learned potential PET-MAD-S 1.6 (with VASP's single points, to correct its pressure), 6 runs (97 to 100 atoms): 6,521 to 7,112 s each on 4 vCPUs (AMD EPYC).", "r²SCAN+rVV10 relaxation in VASP, 6 runs (97 to 100 atoms): 231 to 605 s each on 16 vCPUs (AMD EPYC, Intel Xeon).", "r²SCAN response to a field in VASP, 4 runs (97 to 100 atoms): 555 to 1,516 s each on 16 vCPUs (AMD EPYC, Intel Xeon).", "r²SCAN+rVV10 force constants in VASP, 4 runs (97 to 100 atoms): 490 to 914 s each on 16 vCPUs (AMD EPYC, Intel Xeon).", "r²SCAN+rVV10 elastic constants in VASP, with no result: 1,140 s on 16 vCPUs (AMD EPYC).", "HSE06 levels in VASP, 4 runs (97 to 100 atoms): 80 to 155 s each on 16 vCPUs (AMD EPYC).", "r²SCAN optical spectrum in VASP, 4 runs (97 to 100 atoms): 446 to 584 s each on 16 vCPUs (AMD EPYC).", "r²SCAN+rVV10 elastic constants in VASP, 5 runs (97 to 100 atoms): 902 to 1,149 s each on 16 vCPUs (AMD EPYC)."]}